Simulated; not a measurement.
{"material": "amorphous SiO₂/largely crystalline HfO₂ with an oxide layer of 75% La and 25% B", "family": "dipole layers between amorphous silica and largely crystalline hafnia", "design": {"dopant": "B", "codopant": "La", "share": 75}, "added_cations_1e14_per_cm2": {"B": 1.81, "La": 5.44}, "method": "Learned potentials made this structure. NEP89 quenched the two films, and PET-MAD relaxed them, and then, with every mass set to 25 u, melted the middle of the stack at 5000 K, held it at 3200 K for 4.5 ps, cooled it to 1400 K in 9 ps and then to 100 K, and relaxed it. r²SCAN at 500 eV (PAW, Γ point, dipole correction) then relaxed it for up to 12 steps, towards 0.12 eV/Å. Atoms tagged 0 stayed where the potentials put them, and those tagged 2 moved as one body. The undoped stacks' and crystalline oxides' values were calculated beforehand in the DFT code, with the same PAW files. A threshold shift is the vacuum step of a blank, which is the same stack with a layer of HfO₂, less this stack's.", "check_against_measurements": "This method missed its check: for six elements, differences between mean shifts were 0.32 V off, where 0.25 was allowed and predicting no change gives 0.44. That supports a large change's direction, and not its size. The other quantities are unchecked.", "limits": "There is no silicon channel, gate metal or fixed charge, and the layer was put at the interface by hand. The potentials have no explicit long-range electrostatics. PET-MAD's energies favour large dipoles more than r²SCAN's do, so it probably exaggerates differences between layers. The slab's free faces can set its gap. The melt's height is fixed by an assumed volume for each oxide, which the added thickness mostly repeats.", "note": "This is one small glass. Its step scatters from glass to glass by 0.6 to 1.2 V, depending on the layer, so only the mean of many is a prediction. A state's shares are as the DFT code divides it among the atoms, and another division would give other shares.", "zero_of_the_shifts": "The blank only adds HfO₂ to HfO₂, which should shift nothing, yet its vacuum step lies 0.26 ± 0.05 V from that of the stack with no layer, for an unknown cause. So the zero of these shifts is unsure by about that much, and those from the blank were mostly more negative than the measured ones.", "threshold_shift_of_all_cells_V": {"mean": -0.609, "standard_error": 0.068, "cells": 127, "mean_from_the_stack_with_no_layer": -0.345}, "r2SCAN": {"vacuum_step_hafnia_less_silica_eV": -0.952, "slab_gap_eV": 4.377, "highest_filled_state_shares": {"O": 0.94, "Si": 0.03, "Hf": 0.01, "La": 0.02, "B": 0.0}, "lowest_empty_state_shares": {"O": 0.39, "Si": 0.0, "Hf": 0.61, "La": 0.0, "B": 0.0}, "threshold_shift_V": -0.878, "largest_force_left_eV_per_angstrom": 0.237, "dopants": {"B": {"effective_coordination_number": 2.93, "oxygen_bond_angstrom": 1.369, "share_of_its_oxygens_on_Si": 0.5, "share_of_its_oxygens_on_Hf": 0.5}, "La": {"effective_coordination_number": 5.37, "oxygen_bond_angstrom": 2.439, "share_of_its_oxygens_on_Si": 0.62, "share_of_its_oxygens_on_Hf": 0.55}}, "Si_O_Si_bridges": 39, "oxygens_on_one_Si": 18, "O_O_bonds": 0}, "structure_from_the_learned_potentials": {"cell_angstrom": [10.5, 10.5, 29.0], "elements": "O O Si O O Si O O O O Si Si O Si O O Si Si Si O Si O O O Si Si O O O O Si Si O O O O Si O O O O O Si O Si Si O Si O O O O Si O O O O O O O O Si O Si Si Si O O Si O O O O O Hf O O O O O O Hf Hf Hf Hf O Hf Hf O O O O O O O Hf O Hf O O O O O O Hf O Hf Hf O O Hf O Hf O O O O O Hf Hf Hf O O Hf O O O Hf O O O Hf Hf O O Hf O O O O Hf Hf O O O La O O O La O B O O O La O La O La O B La O", "tags": "10011100110111100111001010010100011010000001010000110001011001111111010121122121211112211111222221211221122211222122111111112222111221221211222211111111111111111111", "positions_angstrom": [[8.968, 7.841, 13.814], [4.109, 6.675, 7.281], [1.584, 4.051, 7.804], [10.033, 2.963, 11.702], [6.533, 4.937, 11.317], [3.512, 0.32, 14.827], [2.352, 7.379, 5.528], [8.678, 5.124, 7.421], [2.716, 1.991, 9.689], [8.895, 3.619, 9.54], [1.629, 8.667, 6.248], [7.343, 4.906, 12.728], [9.69, 1.09, 9.766], [1.482, 8.742, 9.442], [5.933, 10.123, 12.6], [1.655, 8.47, 7.875], [7.398, 9.168, 8.337], [5.845, 6.572, 15.038], [4.494, 10.227, 11.988], [2.374, 1.457, 15.203], [3.836, 0.393, 6.106], [2.869, 3.189, 7.336], [3.83, 8.781, 11.712], [0.127, 3.354, 7.64], [3.395, 7.339, 11.274], [7.943, 5.652, 6.057], [7.91, 9.407, 5.237], [10.487, 9.014, 9.958], [6.96, 10.434, 7.417], [2.047, 7.448, 10.313], [5.672, 6.67, 7.701], [6.789, 10.482, 5.796], [5.194, 10.15, 5.556], [2.403, 10.022, 9.654], [5.61, 5.542, 16.266], [5.534, 3.272, 6.462], [9.364, 10.12, 10.454], [0.074, 8.82, 5.76], [6.182, 8.06, 8.397], [6.534, 6.389, 6.37], [7.602, 4.289, 5.185], [2.514, 9.981, 5.854], [3.943, 3.288, 6.107], [4.59, 0.46, 10.498], [9.007, 8.393, 5.963], [9.162, 0.347, 16.316], [3.984, 0.674, 7.712], [2.973, 6.073, 6.275], [8.116, 2.613, 7.088], [3.692, 1.853, 5.352], [2.192, 3.543, 11.827], [1.835, 4.36, 9.417], [9.042, 3.619, 7.936], [3.614, 4.779, 5.453], [7.008, 1.477, 5.152], [4.572, 6.562, 10.505], [8.846, 6.849, 5.41], [0.25, 6.319, 13.328], [7.591, 1.917, 11.186], [8.65, 8.45, 7.562], [5.913, 5.393, 8.669], [3.505, 0.639, 9.3], [9.402, 10.372, 12.04], [8.987, 2.333, 10.597], [2.863, 3.42, 10.376], [5.394, 5.196, 10.21], [6.765, 7.731, 15.676], [4.373, 3.945, 10.257], [7.038, 2.917, 5.922], [7.944, 9.57, 9.803], [1.665, 5.462, 7.026], [8.694, 5.84, 12.387], [0.518, 5.999, 23.842], [8.993, 7.557, 17.908], [2.761, 4.182, 19.733], [8.158, 7.741, 21.833], [5.438, 0.745, 22.028], [1.181, 4.822, 17.15], [8.203, 2.489, 23.787], [6.512, 4.616, 18.837], [0.513, 2.5, 23.847], [8.89, 7.895, 15.847], [2.791, 7.622, 19.705], [0.043, 6.125, 18.295], [5.118, 6.002, 18.198], [0.511, 9.502, 23.848], [6.911, 4.24, 23.414], [1.592, 8.994, 16.921], [3.671, 9.445, 20.145], [3.731, 7.6, 17.897], [7.662, 3.507, 13.439], [6.518, 2.468, 16.793], [8.159, 4.238, 21.829], [8.203, 9.486, 23.793], [5.438, 4.245, 22.024], [1.66, 7.751, 23.419], [0.188, 0.747, 22.031], [3.037, 0.817, 19.565], [2.908, 7.756, 21.832], [4.145, 2.549, 20.237], [1.863, 0.156, 18.033], [8.158, 0.737, 21.835], [5.438, 7.748, 22.026], [9.494, 2.508, 20.238], [5.513, 2.716, 18.428], [0.186, 7.75, 22.032], [4.323, 2.496, 22.314], [6.909, 7.741, 23.418], [9.396, 9.51, 20.244], [9.324, 1.508, 15.199], [1.658, 0.75, 23.422], [8.208, 5.985, 23.788], [9.574, 2.494, 22.316], [3.992, 4.177, 18.148], [5.762, 2.493, 23.842], [2.954, 9.502, 23.792], [7.894, 9.886, 16.084], [1.774, 2.538, 19.219], [8.266, 4.078, 19.692], [0.778, 5.478, 15.256], [8.483, 0.759, 19.652], [9.159, 5.847, 15.606], [1.13, 8.041, 18.712], [8.056, 8.018, 19.615], [2.909, 4.248, 21.828], [2.959, 6.0, 23.783], [2.956, 2.503, 23.79], [9.576, 5.994, 22.316], [5.024, 0.435, 15.307], [9.166, 6.042, 20.074], [4.084, 5.992, 20.125], [9.572, 9.497, 22.319], [6.907, 0.74, 23.419], [6.345, 7.391, 18.857], [5.765, 5.994, 23.838], [4.326, 5.997, 22.31], [2.943, 6.452, 12.547], [0.188, 4.245, 22.03], [1.498, 5.768, 19.705], [7.194, 9.85, 18.986], [1.663, 4.248, 23.417], [4.321, 9.497, 22.317], [5.761, 9.493, 23.845], [2.909, 0.754, 21.835], [0.562, 7.284, 16.322], [5.655, 9.602, 17.129], [3.428, 0.411, 13.104], [0.506, 3.565, 14.747], [4.532, 0.927, 18.266], [1.006, 1.886, 13.321], [9.362, 1.043, 17.776], [9.425, 6.724, 13.259], [10.349, 9.705, 16.105], [2.919, 9.418, 15.482], [9.318, 4.332, 18.029], [0.948, 2.431, 17.055], [4.525, 7.104, 14.247], [0.374, 5.086, 11.343], [6.623, 5.734, 13.901], [7.908, 3.876, 15.858], [7.068, 2.254, 19.616], [3.385, 6.427, 13.879], [7.582, 0.921, 13.22], [2.678, 5.719, 14.749]]}, "structure_after_r2SCAN": {"cell_angstrom": [10.5, 10.5, 29.0], "elements": "O O Si O O Si O O O O Si Si O Si O O Si Si Si O Si O O O Si Si O O O O Si Si O O O O Si O O O O O Si O Si Si O Si O O O O Si O O O O O O O O Si O Si Si Si O O Si O O O O O Hf O O O O O O Hf Hf Hf Hf O Hf Hf O O O O O O O Hf O Hf O O O O O O Hf O Hf Hf O O Hf O Hf O O O O O Hf Hf Hf O O Hf O O O Hf O O O Hf Hf O O Hf O O O O Hf Hf O O O La O O O La O B O O O La O La O La O B La O", "tags": "10011100110111100111001010010100011010000001010000110001011001111111010121122121211112211111222221211221122211222122111111112222111221221211222211111111111111111111", "positions_angstrom": [[8.74, 8.048, 13.538], [4.109, 6.675, 7.281], [1.584, 4.051, 7.804], [9.902, 2.932, 11.632], [6.444, 4.988, 11.276], [3.448, 0.471, 14.535], [2.352, 7.379, 5.528], [8.678, 5.124, 7.421], [2.612, 1.936, 9.598], [8.764, 3.656, 9.506], [1.629, 8.667, 6.248], [7.279, 5.065, 12.651], [9.501, 1.147, 9.665], [1.427, 8.769, 9.43], [5.92, 10.137, 12.516], [1.655, 8.47, 7.875], [7.398, 9.168, 8.337], [5.73, 6.914, 14.789], [4.511, 10.173, 11.832], [2.283, 1.576, 14.874], [3.836, 0.393, 6.106], [2.869, 3.189, 7.336], [3.988, 8.694, 11.455], [0.127, 3.354, 7.64], [3.313, 7.309, 11.166], [7.943, 5.652, 6.057], [7.91, 9.407, 5.237], [10.45, 9.138, 9.919], [6.96, 10.434, 7.417], [1.926, 7.469, 10.304], [5.672, 6.67, 7.701], [6.789, 10.482, 5.796], [5.194, 10.15, 5.556], [2.414, 9.993, 9.655], [5.385, 5.899, 16.014], [5.534, 3.272, 6.462], [9.3, 10.201, 10.426], [0.074, 8.82, 5.76], [6.182, 8.06, 8.397], [6.534, 6.389, 6.37], [7.602, 4.289, 5.185], [2.514, 9.981, 5.854], [3.943, 3.288, 6.107], [4.611, 0.485, 10.402], [9.007, 8.393, 5.963], [9.225, 0.516, 16.011], [3.984, 0.674, 7.712], [2.973, 6.073, 6.275], [8.116, 2.613, 7.088], [3.692, 1.853, 5.352], [2.259, 3.389, 11.766], [1.849, 4.352, 9.416], [9.042, 3.619, 7.936], [3.614, 4.779, 5.453], [7.008, 1.477, 5.152], [4.323, 6.354, 10.389], [8.846, 6.849, 5.41], [0.166, 6.731, 13.143], [7.434, 1.994, 11.158], [8.65, 8.45, 7.562], [5.913, 5.393, 8.669], [3.477, 0.626, 9.263], [9.419, 10.561, 11.996], [8.828, 2.379, 10.535], [2.862, 3.344, 10.295], [5.315, 5.107, 10.146], [6.671, 8.029, 15.454], [4.404, 3.775, 10.145], [7.038, 2.917, 5.922], [7.902, 9.557, 9.821], [1.665, 5.462, 7.026], [8.659, 5.913, 12.295], [0.266, 6.184, 23.55], [8.711, 7.699, 17.601], [2.522, 4.319, 19.434], [7.906, 7.925, 21.541], [5.186, 0.93, 21.736], [0.877, 4.865, 16.812], [7.95, 2.674, 23.496], [6.297, 4.811, 18.418], [0.26, 2.684, 23.555], [8.818, 8.134, 15.554], [2.477, 7.78, 19.478], [-0.215, 6.282, 17.978], [4.836, 6.244, 17.953], [0.259, 9.687, 23.556], [6.658, 4.425, 23.123], [1.613, 9.011, 16.732], [3.433, 9.6, 19.868], [3.333, 7.78, 17.614], [7.508, 3.702, 13.466], [6.37, 2.56, 16.576], [7.906, 4.423, 21.538], [7.95, 9.67, 23.502], [5.185, 4.43, 21.733], [1.408, 7.935, 23.127], [-0.065, 0.932, 21.739], [2.834, 0.956, 19.269], [2.656, 7.941, 21.54], [3.926, 2.733, 19.939], [1.721, 0.259, 17.74], [7.906, 0.922, 21.543], [5.185, 7.933, 21.735], [9.262, 2.724, 19.934], [5.29, 2.892, 18.158], [-0.067, 7.935, 21.74], [4.07, 2.681, 22.022], [6.656, 7.926, 23.126], [9.144, 9.704, 19.955], [9.657, 1.66, 14.94], [1.406, 0.935, 23.13], [7.955, 6.169, 23.496], [9.321, 2.679, 22.025], [3.764, 4.362, 17.848], [5.509, 2.678, 23.55], [2.701, 9.686, 23.501], [7.867, 10.244, 15.599], [1.567, 2.665, 18.913], [8.006, 4.274, 19.425], [0.63, 5.675, 14.969], [8.308, 0.96, 19.328], [9.06, 6.051, 15.307], [0.834, 8.253, 18.53], [7.823, 8.209, 19.308], [2.657, 4.433, 21.537], [2.706, 6.185, 23.491], [2.704, 2.688, 23.499], [9.323, 6.179, 22.024], [4.972, 0.789, 14.899], [8.918, 6.244, 19.797], [3.831, 6.164, 19.84], [9.319, 9.682, 22.028], [6.655, 0.925, 23.128], [6.054, 7.607, 18.645], [5.513, 6.179, 23.547], [4.073, 6.182, 22.019], [2.842, 6.536, 12.517], [-0.065, 4.43, 21.739], [1.263, 5.899, 19.354], [7.056, 10.065, 18.571], [1.411, 4.432, 23.125], [4.069, 9.682, 22.026], [5.508, 9.678, 23.554], [2.656, 0.939, 21.544], [0.391, 7.422, 16.178], [5.589, 9.973, 16.718], [3.325, 0.296, 12.861], [0.628, 4.0, 13.913], [4.32, 1.109, 17.959], [0.828, 1.695, 12.985], [9.28, 1.198, 17.486], [9.306, 6.952, 13.036], [10.29, 9.762, 15.891], [3.014, 9.622, 15.379], [9.009, 4.583, 17.755], [0.921, 2.528, 16.679], [4.431, 7.479, 14.028], [0.497, 4.982, 11.624], [6.508, 5.991, 13.733], [7.442, 4.399, 15.841], [6.842, 2.449, 19.347], [3.254, 6.783, 13.831], [7.356, 1.136, 13.24], [2.525, 6.335, 14.84]]}, "run_times": ["melt and quench of 2 cells with the learned potential PET-MAD, 64 runs (164 atoms): 2,073 to 5,187 s each on 4 vCPUs (AMD EPYC, Intel Xeon).", "r²SCAN relaxation, 127 runs (164 atoms): 141 to 1,256 s each on 16 vCPUs (AMD EPYC, Intel Xeon).", "HSE06 single point, 4 runs (164 atoms): 614 to 1,033 s each on 16 vCPUs (Intel Xeon)."]}